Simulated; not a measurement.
{"formula": "C17H14ClIO2S", "space_group": "P-1", "property": "Bader charges", "method": {"name": "r²SCAN+rVV10, with Bader's analysis of the density", "program": "our DFT code", "known_error": "In our tests on over 100 crystals, our DFT code's and VASP's mean charges of an element differed by 0.01 e in the median, and by about 0.3 e at most, in perchlorates, where our DFT code's match a calculation with all the electrons."}, "notes": ["Sites are numbered by element in the order of the structure's list, and are given only where an element's atoms differ by 0.05 e or more.", "A Bader charge is not an oxidation state: in a salt it's usually smaller, and in an alloy it also counts how the atoms share the space.", "Our own script averages the atoms' charges, and gives any maximum of the density on a bond between two like atoms of a non-metal or metalloid to those atoms.", "The values leave out spin–orbit coupling.", "The remaining notes are on the crystal's structure and ground state.", "In a crystal of molecules, the gap in r²SCAN+rVV10 was typically 35 to 45% narrower than by G₀W₀ in our tests."], "values": {"mean_charges_e": {"C": 0.03, "H": 0.06, "O": -1.25, "S": 1.34, "I": 0.14, "Cl": -0.26}, "charges_of_unlike_sites_e": {"C1": 0.01, "C2": -0.01, "C3": 0.06, "C4": -0.26, "C5": 0.43, "C6": 0.03, "C7": 0.01, "C8": -0.04, "C9": 0.46, "C10": -0.01, "C11": -0.17, "C12": 0.02, "C13": 0.02, "C14": -0.13, "C15": 0.02, "C16": -0.03, "C17": 0.04, "H1": 0.07, "H2": 0.03, "H3": 0.05, "H4": 0.03, "H5": 0.07, "H6": 0.09, "H7": 0.08, "H8": 0.03, "H9": 0.03, "H10": 0.08, "H11": 0.09, "H12": 0.05, "H13": 0.06, "H14": 0.06, "O1": -1.15, "O2": -1.34}, "mean_basin_volumes_Å3": {"C": 10.1, "H": 6.4, "O": 16.6, "S": 14.8, "I": 44.0, "Cl": 30.2}}, "structure": {"cell": {"a": 7.254, "b": 10.115, "c": 11.916, "alpha": 69.14, "beta": 88.28, "gamma": 72.34}, "sites": [["C", "2i", 0.0105, 0.2948, 0.1462], ["C", "2i", 0.0193, 0.609, 0.6826], ["C", "2i", 0.0464, 0.2705, 0.2672], ["C", "2i", 0.0741, 0.1784, 0.1026], ["C", "2i", 0.1472, 0.1249, 0.3384], ["C", "2i", 0.1735, 0.0332, 0.1755], ["C", "2i", 0.2086, 0.0063, 0.2978], ["C", "2i", 0.2588, 0.3295, 0.5938], ["C", "2i", 0.2849, 0.9259, 0.4992], ["C", "2i", 0.288, 0.9368, 0.7023], ["C", "2i", 0.2949, 0.8771, 0.4041], ["C", "2i", 0.3516, 0.8566, 0.6259], ["C", "2i", 0.3548, 0.8754, 0.823], ["C", "2i", 0.4305, 0.3144, 0.6723], ["C", "2i", 0.4513, 0.3509, 0.2042], ["C", "2i", 0.4831, 0.7121, 0.6748], ["C", "2i", 0.4846, 0.7318, 0.8688], ["H", "2i", 0.0704, 0.5941, 0.9143], ["H", "2i", 0.0853, 0.6457, 0.598], ["H", "2i", 0.1019, 0.425, 0.3366], ["H", "2i", 0.1237, 0.511, 0.7472], ["H", "2i", 0.1329, 0.3235, 0.6455], ["H", "2i", 0.183, 0.0472, 0.6674], ["H", "2i", 0.2166, 0.9445, 0.1404], ["H", "2i", 0.2172, 0.4359, 0.5179], ["H", "2i", 0.2922, 0.24, 0.5583], ["H", "2i", 0.3046, 0.9376, 0.8816], ["H", "2i", 0.3482, 0.462, 0.1673], ["H", "2i", 0.4099, 0.412, 0.6967], ["H", "2i", 0.4665, 0.215, 0.7545], ["H", "2i", 0.4615, 0.3513, 0.3823], ["O", "2i", 0.1953, 0.0768, 0.4594], ["O", "2i", 0.201, 0.6833, 0.3363], ["S", "2i", 0.3563, 0.691, 0.4121], ["I", "2i", 0.0018, 0.7725, 0.08], ["Cl", "2i", 0.4306, 0.3449, 0.9804]], "relaxed_in": "r²SCAN+rVV10", "starting_structure": "a measured one from the Crystallography Open Database"}, "ground_state": {"method": "r²SCAN+rVV10", "program": "our DFT code", "energy_above_hull_meV_per_atom": 216, "magnetic_order": "none"}, "run_times": {"this_property": ["Our DFT code, r²SCAN+rVV10 single point with Bader charges (72 atoms, 60 k-points): 51 s on 16 vCPUs (Intel Xeon)."]}}